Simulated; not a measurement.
{"material": "amorphous Al₄₉Si₃₈B₁₃ oxide", "family": "silicate glasses and oxynitrides", "design": {"base": "Al", "second": "Si", "second_percent": 38, "third": "B", "third_percent": 13, "fourth": null, "fourth_percent": 0, "nitrogen": 0}, "nominal_atomic_percent": {"Al": 18.22, "B": 4.83, "O": 62.83, "Si": 14.13}, "method": "One cell of this glass, which learned potentials quenched from the melt and DFT then relaxed. One cell's values scatter about the glass's. Springs kept the hot anions from pairing. So fast a quench leaves more disorder than a real glass has, and the composition may really crystallise or unmix. VASP then calculated the cells in r²SCAN+rVV10 at one k-point, without spin. A cell counts as relaxed if no force is over 0.15 eV/Å. A learned potential proposes how the ions follow a strain or a field, and directions in which it slides are pinned. That can leave one cell's modulus a fifth too high. The moduli are Voigt's averages, an upper bound. Neighbours are counted within 1.32 times the cation's usual distance to its three nearest anions, and their means are over the cations. The mean bond length averages each kind of bond's median. The formation energy is from the elements' crystals and molecules, whose runs had their own cutoff and k-meshes, with no correction. The electrons' responses are plain r²SCAN's. The spectrum is of independent electrons on a finer mesh, with the empty bands raised by HSE06's shift. Tauc's line is fitted where α is 30,000 to 200,000 per cm, and no gap is given where it ends well below the cells' lowest transitions. The index is at 633 nm, from ε∞ in a finite field, with that spectrum's dispersion.", "check_against_measurements": {"summary": "Against measurements on dense films and bulk glasses of oxides and oxynitrides, this method's mean error, and its root-mean-square error in a change, were: density 1% low and 5% (45 cases); Young's modulus 18% low and 21% (29 cases); index 1% high and 3% (34 cases); dielectric constant κ 3% low and 37% (76 cases); Tauc gap 13% low and 23% (31 cases, and 1 with no value). Over amorphous materials of all sorts, they were 1% high and 2% for 50 bond lengths, and 1% high and 13% for 53 coordination numbers. No formation energy or thermal conductivity was compared.", "properties": {"density": {"bar": "met", "least_change_taken_as_resolved": "12%"}, "Young's modulus": {"bar": "missed, with an error in a change of 21% (23% among films), against a bar of 11% and 64% for predicting no change", "least_change_taken_as_resolved": "26%"}, "refractive index": {"bar": "missed, with an error in a change of 4.1% among films, against a bar of 3.5% and 19% for predicting no change", "least_change_taken_as_resolved": "7%"}, "dielectric constant κ": {"bar": "missed, with an error in a change of 37% (45% among films), against a bar of 15% and 90% for predicting no change", "least_change_taken_as_resolved": "57%"}, "Tauc gap": {"bar": "missed, with an error in a change of 23%, against a bar of 9% and 39% for predicting no change", "least_change_taken_as_resolved": "26%"}, "mean bond length": {"bar": "missed, with an error in a change of 2.7% among films, against a bar of 2% and 22% for predicting no change", "least_change_taken_as_resolved": "4%"}, "mean coordination number": {"bar": "missed, with an error in a change of 13% (15% among films), against a bar of 10% and 69% for predicting no change", "least_change_taken_as_resolved": "17%"}}}, "atoms_in_the_cell": {"Al": 19, "B": 5, "O": 64, "Si": 14}, "density_g_per_cm3": 2.827, "youngs_modulus_gpa": 112.991, "mean_coordination": 4.263, "mean_bond_length_angstrom": 1.71, "formation_energy_ev_per_atom": -2.999, "static_dielectric_constant": 6.804, "refractive_index": 1.61, "tauc_gap_ev": 6.536, "bulk_modulus_gpa": 73.566, "shear_modulus_gpa": 45.414, "electronic_dielectric_constant": 2.561, "hse06_gap_between_levels_at_gamma_ev": 6.066, "failures": [], "structure_from_the_learned_potential": {"cubic_cell_side_angstrom": 10.612, "positions_angstrom": {"Al": [[2.41, 6.967, 10.377], [6.404, 7.867, 3.949], [8.392, 5.639, 5.672], [9.9, 7.456, 7.572], [0.128, 8.414, 5.177], [9.619, 1.72, 2.004], [2.438, 8.366, 6.895], [5.964, 3.99, 7.469], [1.135, 5.264, 2.13], [1.864, 2.464, 0.859], [2.321, 6.09, 5.229], [10.515, 1.98, 9.522], [0.163, 5.09, 9.476], [10.168, 10.264, 7.24], [4.361, 10.474, 7.76], [8.291, 3.428, 8.314], [3.326, 5.523, 8.183], [1.665, 7.825, 2.838], [6.308, 3.476, 0.026]], "B": [[9.739, 4.008, 3.602], [7.989, 9.257, 0.644], [4.792, 6.966, 1.759], [0.017, 0.863, 4.638], [7.902, 1.447, 0.061]], "O": [[1.943, 2.531, 9.684], [1.925, 5.475, 9.457], [8.998, 8.621, 1.299], [4.059, 6.214, 4.831], [6.695, 10.417, 7.881], [1.655, 8.331, 9.563], [9.632, 6.98, 5.875], [4.352, 8.541, 7.281], [5.42, 3.928, 5.48], [10.092, 0.894, 3.42], [0.158, 2.091, 0.708], [6.701, 6.387, 5.143], [10.326, 4.868, 0.642], [6.931, 2.398, 7.28], [5.775, 6.944, 2.628], [8.957, 3.434, 2.457], [4.917, 9.341, 9.588], [10.559, 8.127, 3.378], [3.163, 2.574, 4.838], [0.4, 4.1, 3.245], [4.625, 0.362, 6.127], [5.159, 5.665, 7.212], [2.343, 4.066, 1.493], [1.7, 4.49, 5.771], [10.544, 10.264, 5.411], [10.122, 3.593, 8.716], [4.438, 0.002, 1.328], [0.55, 8.641, 7.115], [9.865, 6.379, 8.837], [2.488, 6.583, 7.037], [3.944, 3.837, 8.191], [4.637, 3.586, 0.427], [0.612, 1.957, 5.201], [5.538, 9.341, 4.226], [2.485, 1.453, 2.102], [9.036, 4.44, 4.623], [0.333, 0.216, 8.85], [1.474, 6.88, 1.262], [2.328, 9.37, 2.468], [1.895, 8.058, 5.125], [6.614, 7.799, 8.53], [4.359, 8.062, 1.035], [9.042, 0.987, 7.175], [4.044, 6.804, 9.322], [9.024, 6.167, 2.344], [2.183, 10.586, 0.057], [8.079, 8.201, 3.783], [2.57, 9.989, 7.903], [8.836, 8.931, 7.584], [6.698, 9.25, 1.12], [1.836, 6.184, 3.506], [8.169, 9.519, 9.922], [6.622, 1.786, 0.169], [4.011, 5.904, 1.403], [8.522, 0.767, 1.079], [5.394, 1.542, 3.975], [7.858, 4.702, 7.038], [7.464, 4.611, 0.766], [4.162, 1.324, 8.695], [2.081, 2.281, 7.209], [6.717, 4.017, 9.059], [7.178, 0.416, 5.401], [4.6, 3.887, 3.056], [8.664, 1.94, 9.598]], "Si": [[2.828, 10.596, 1.591], [5.184, 9.411, 0.629], [5.295, 5.633, 5.586], [4.994, 7.936, 8.635], [4.63, 2.908, 4.336], [5.626, 0.185, 4.889], [7.526, 9.155, 8.515], [1.686, 9.909, 9.302], [3.078, 2.464, 8.473], [9.109, 7.78, 2.666], [3.97, 4.311, 1.65], [8.865, 4.815, 1.431], [7.467, 0.941, 6.886], [1.84, 2.9, 5.717]]}}, "structure_relaxed_by_dft": {"cubic_cell_side_angstrom": 10.523, "positions_angstrom": {"Al": [[2.435, 6.869, 10.363], [6.36, 7.796, 3.883], [8.316, 5.594, 5.602], [9.828, 7.368, 7.516], [0.137, 8.329, 5.143], [9.484, 1.654, 1.977], [2.462, 8.304, 6.835], [5.869, 3.924, 7.405], [1.058, 5.209, 2.129], [1.799, 2.42, 0.877], [2.292, 6.017, 5.214], [10.443, 1.937, 9.41], [0.176, 5.025, 9.398], [10.088, 10.158, 7.191], [4.414, 10.366, 7.727], [8.223, 3.397, 8.197], [3.312, 5.473, 8.135], [1.676, 7.738, 2.878], [6.224, 3.494, 0.036]], "B": [[9.58, 3.909, 3.547], [8.062, 9.572, 0.717], [4.787, 6.921, 1.719], [10.497, 0.836, 4.602], [7.797, 1.408, 0.014]], "O": [[1.909, 2.496, 9.614], [1.931, 5.397, 9.405], [9.024, 8.722, 1.3], [4.019, 6.169, 4.781], [6.61, 10.303, 7.782], [1.703, 8.228, 9.518], [9.578, 6.892, 5.814], [4.369, 8.444, 7.22], [5.372, 3.898, 5.425], [9.921, 0.847, 3.398], [0.101, 2.011, 0.691], [6.66, 6.36, 5.094], [10.211, 4.79, 0.625], [6.846, 2.362, 7.173], [5.779, 6.824, 2.573], [8.797, 3.354, 2.371], [4.906, 9.293, 9.501], [10.493, 8.076, 3.369], [3.124, 2.554, 4.783], [0.331, 3.996, 3.197], [4.598, 0.363, 6.076], [5.127, 5.63, 7.166], [2.27, 4.031, 1.48], [1.652, 4.436, 5.771], [10.454, 10.16, 5.378], [10.043, 3.54, 8.609], [4.406, 0.073, 1.318], [0.57, 8.549, 7.07], [9.773, 6.314, 8.793], [2.474, 6.525, 6.995], [3.916, 3.783, 8.079], [4.54, 3.577, 0.369], [0.565, 1.943, 5.14], [5.437, 9.238, 4.137], [2.409, 1.441, 2.148], [8.857, 4.364, 4.538], [0.345, 0.194, 8.775], [1.428, 6.815, 1.289], [2.367, 9.264, 2.488], [1.914, 8.001, 5.067], [6.61, 7.707, 8.527], [4.394, 8.044, 1.031], [8.966, 0.98, 7.111], [4.047, 6.721, 9.283], [8.97, 6.173, 2.286], [2.152, 10.513, 0.088], [8.017, 8.189, 3.733], [2.594, 9.898, 7.851], [8.763, 8.836, 7.496], [6.709, 9.321, 1.128], [1.775, 6.075, 3.519], [8.143, 9.584, 9.811], [6.568, 1.81, 0.268], [3.925, 5.902, 1.351], [8.421, 0.59, 1.021], [5.35, 1.53, 3.899], [7.795, 4.663, 6.964], [7.317, 4.66, 0.781], [4.167, 1.303, 8.661], [2.057, 2.193, 7.153], [6.664, 3.948, 8.975], [7.13, 0.37, 5.299], [4.551, 3.884, 2.997], [8.573, 1.912, 9.516]], "Si": [[2.809, 10.511, 1.616], [5.207, 9.411, 0.637], [5.259, 5.603, 5.539], [4.992, 7.848, 8.592], [4.588, 2.895, 4.272], [5.562, 0.166, 4.81], [7.489, 9.083, 8.474], [1.701, 9.801, 9.244], [3.059, 2.411, 8.413], [9.058, 7.801, 2.604], [3.885, 4.298, 1.605], [8.746, 4.808, 1.405], [7.395, 0.912, 6.785], [1.805, 2.849, 5.676]]}}, "run_times": ["melt and quench on the learned potential PET-MAD-S 1.6 (with VASP's single points, to correct its pressure), 6 runs (97 to 102 atoms): 4,833 to 13,224 s each on 4 vCPUs (AMD EPYC).", "r²SCAN+rVV10 relaxation in VASP, 6 runs (97 to 102 atoms): 155 to 646 s each on 16 vCPUs (AMD EPYC, Intel Xeon).", "r²SCAN response to a field in VASP, 4 runs (97 to 102 atoms): 628 to 1,038 s each on 16 vCPUs (AMD EPYC, Intel Xeon).", "r²SCAN+rVV10 force constants in VASP, 4 runs (97 to 102 atoms): 348 to 468 s each on 16 vCPUs (AMD EPYC, Intel Xeon).", "r²SCAN+rVV10 elastic constants in VASP, 6 runs (97 to 102 atoms): 495 to 931 s each on 16 vCPUs (AMD EPYC, Intel Xeon).", "HSE06 levels in VASP, 4 runs (97 to 102 atoms): 88 to 192 s each on 16 vCPUs (AMD EPYC, Intel Xeon).", "r²SCAN optical spectrum in VASP, 4 runs (97 to 102 atoms): 390 to 813 s each on 16 vCPUs (AMD EPYC).", "r²SCAN response to a field in VASP (again, by damped steps, as the Born charges had missed their sum rule) (102 atoms): 2,308 s on 16 vCPUs (AMD EPYC)."]}